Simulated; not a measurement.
{"material": "amorphous As₂₄Te₇₆", "family": "selector and phase-change alloys", "design": {"base": "Te", "second": "As", "second_percent": 24, "third": null, "third_percent": 0, "fourth": null, "fourth_percent": 0}, "nominal_atomic_percent": {"As": 24.0, "Te": 76.0}, "method": "One cell of this glass, which learned potentials quenched from the melt and DFT then relaxed. One cell's values scatter about the glass's. The melts were cooled under a load, which was chosen to bring six trial glasses near their measured densities. So fast a quench leaves more disorder than a real glass has, and the composition may really crystallise or unmix. VASP then calculated the cells in r²SCAN+rVV10 at one k-point, without spin. A cell counts as relaxed if no force is over 0.15 eV/Å. A learned potential proposes how the ions follow a strain or a field, and directions in which it slides are pinned. That can leave one cell's modulus a fifth too high. The moduli are Voigt's averages, an upper bound. Neighbours are counted within 0.4 Å of the sum of their covalent radii but not across four-membered rings, and their means are over the atoms. The mean bond length averages each kind of bond's median. The formation energy is from the elements' crystals and molecules, whose runs had their own cutoff and k-meshes, with no correction. The electrons' responses are plain r²SCAN's. The spectrum is of independent electrons on a finer mesh, with the empty bands raised by HSE06's shift. Tauc's line is fitted where α is 100,000 to 400,000 per cm. The index is at 1550 nm, from that spectrum alone. The index leaves out the defects' absorption, below the Tauc gap or under 0.25 eV in r²SCAN. A nearly gapless cell's index can be a fifth from the others'.", "check_against_measurements": {"summary": "Against measurements on chalcogenide films and glasses, this method's mean error, and its root-mean-square error in a change, were: density 3% low and 4% (32 cases, and 1 with no value); Young's modulus 14% low and 20% (32 cases); index 7% high and 11% (18 cases); dielectric constant κ 4% high and 24% (8 cases, and 2 with no value); Tauc gap 22% low and 29% (27 cases). Over amorphous materials of all sorts, they were 1% high and 2% for 50 bond lengths, and 1% high and 13% for 53 coordination numbers. Between like materials the Tauc gap did no better than predicting no change. There were too few cases to judge dielectric constant κ. No formation energy or thermal conductivity was compared.", "properties": {"density": {"bar": "met", "least_change_taken_as_resolved": "10%"}, "Young's modulus": {"bar": "missed, with an error in a change of 20%, against a bar of 13% and 44% for predicting no change", "least_change_taken_as_resolved": "22%"}, "refractive index": {"bar": "missed, with an error in a change of 11%, against a bar of 3.5% and 22% for predicting no change", "least_change_taken_as_resolved": "13%"}, "mean bond length": {"bar": "missed, with an error in a change of 2.7% among films, against a bar of 2% and 22% for predicting no change", "least_change_taken_as_resolved": "4%"}, "mean coordination number": {"bar": "missed, with an error in a change of 13% (15% among films), against a bar of 10% and 69% for predicting no change", "least_change_taken_as_resolved": "17%"}}, "failed": {"Tauc gap, between like materials": "an error in a change of 29%, against a bar of 9% and 24% for predicting no change"}}, "atoms_in_the_cell": {"As": 24, "Te": 76}, "density_g_per_cm3": 5.507, "youngs_modulus_gpa": 17.963, "mean_coordination": 2.36, "mean_bond_length_angstrom": 2.73, "formation_energy_ev_per_atom": 0.117, "bulk_modulus_gpa": 15.312, "shear_modulus_gpa": 6.885, "failures": [], "structure_from_the_learned_potential": {"cubic_cell_side_angstrom": 14.822, "positions_angstrom": {"As": [[3.485, 3.299, 0.57], [4.825, 10.088, 9.39], [9.382, 12.746, 3.083], [8.065, 11.784, 11.325], [6.31, 5.483, 0.953], [12.195, 10.105, 6.712], [8.769, 12.112, 0.22], [1.285, 8.277, 12.759], [7.853, 9.625, 10.177], [9.213, 2.81, 0.605], [11.39, 3.536, 6.116], [2.395, 10.598, 9.339], [14.581, 4.649, 8.759], [3.113, 2.839, 2.967], [10.992, 11.188, 14.416], [5.598, 10.678, 7.081], [2.931, 0.477, 2.24], [3.836, 5.739, 0.744], [10.89, 5.548, 13.757], [1.361, 1.371, 12.896], [2.442, 0.809, 6.408], [5.575, 8.451, 5.888], [2.038, 12.205, 11.226], [4.064, 11.907, 12.658]], "Te": [[1.451, 8.723, 6.24], [11.085, 10.253, 3.507], [3.752, 8.867, 13.708], [6.509, 5.166, 3.607], [2.445, 12.182, 0.327], [10.741, 14.624, 11.048], [1.996, 7.537, 10.288], [8.857, 3.778, 6.879], [7.231, 10.603, 13.519], [9.807, 2.48, 11.484], [6.465, 6.176, 8.991], [0.481, 5.126, 5.972], [8.355, 1.941, 8.905], [12.226, 4.193, 2.647], [2.429, 12.679, 7.687], [11.119, 11.359, 11.819], [7.224, 9.339, 2.49], [13.652, 4.514, 11.457], [11.758, 3.03, 13.771], [9.488, 1.988, 3.098], [13.894, 9.176, 4.866], [12.286, 8.304, 1.566], [0.937, 3.397, 14.595], [0.786, 6.722, 2.411], [6.583, 3.009, 0.109], [3.353, 6.143, 3.357], [11.864, 14.478, 14.112], [7.825, 7.333, 6.703], [8.876, 14.468, 13.908], [13.254, 12.063, 2.587], [3.803, 1.433, 10.256], [5.486, 12.483, 10.328], [5.296, 7.66, 11.762], [9.233, 6.003, 10.155], [12.053, 4.09, 8.604], [3.956, 9.296, 2.714], [0.097, 14.224, 14.091], [11.785, 5.957, 5.062], [14.439, 0.767, 5.059], [8.295, 10.604, 7.72], [5.591, 2.559, 3.896], [13.201, 7.375, 11.952], [13.38, 6.274, 14.617], [8.279, 13.354, 8.504], [6.189, 0.729, 11.652], [4.725, 11.903, 1.832], [11.446, 7.622, 7.567], [0.913, 2.132, 8.87], [3.838, 14.382, 4.509], [4.772, 4.985, 12.35], [4.857, 1.389, 7.686], [9.719, 5.315, 1.308], [13.645, 10.62, 8.869], [7.193, 11.561, 4.277], [4.534, 14.394, 13.588], [10.107, 8.715, 14.718], [0.272, 10.727, 12.47], [9.102, 7.935, 3.955], [11.736, 14.445, 2.204], [11.72, 0.137, 8.44], [7.664, 14.28, 5.886], [10.427, 13.672, 5.405], [0.022, 3.529, 3.696], [14.057, 7.559, 8.929], [10.166, 8.715, 10.942], [14.193, 1.527, 11.155], [2.863, 10.971, 5.453], [14.082, 13.493, 8.405], [4.09, 6.929, 7.379], [7.604, 14.785, 2.744], [2.82, 3.512, 6.596], [1.301, 9.417, 1.577], [13.778, 12.78, 5.385], [8.143, 4.954, 12.46], [0.275, 0.324, 2.289], [1.947, 5.109, 12.077]]}}, "structure_relaxed_by_dft": {"cubic_cell_side_angstrom": 15.134, "positions_angstrom": {"As": [[3.382, 2.994, 0.676], [4.898, 10.317, 9.63], [9.384, 12.91, 3.12], [8.415, 11.787, 11.641], [6.252, 5.564, 0.777], [12.63, 10.914, 6.81], [9.255, 12.357, 0.132], [1.391, 8.395, 13.324], [7.896, 9.693, 10.395], [9.261, 2.809, 0.48], [11.729, 3.052, 6.448], [2.458, 10.961, 9.445], [14.705, 4.782, 8.936], [3.272, 2.749, 3.143], [11.406, 11.267, 14.532], [5.831, 10.933, 7.394], [3.718, 0.342, 2.747], [3.725, 5.479, 0.573], [11.276, 5.346, 13.946], [1.214, 1.342, 13.243], [2.38, 1.083, 6.807], [5.566, 8.697, 6.159], [2.167, 12.335, 11.516], [4.348, 12.021, 12.706]], "Te": [[1.502, 9.522, 6.295], [11.328, 10.118, 3.633], [3.682, 8.846, 14.684], [6.525, 5.448, 3.438], [2.422, 12.782, 0.441], [10.976, 14.588, 11.324], [2.192, 8.009, 10.839], [9.095, 3.334, 6.833], [7.625, 10.796, 13.934], [10.306, 2.188, 11.931], [6.103, 6.119, 9.007], [0.27, 4.791, 5.892], [8.32, 2.239, 9.228], [12.502, 4.352, 2.678], [2.67, 13.283, 8.24], [11.229, 11.285, 11.897], [7.368, 9.354, 2.622], [14.076, 4.968, 11.596], [12.132, 2.844, 14.082], [9.528, 1.866, 2.931], [14.1, 9.479, 5.084], [12.612, 8.374, 1.441], [0.801, 3.146, 0.018], [0.748, 7.026, 2.481], [6.631, 3.09, 0.056], [3.399, 6.321, 3.055], [12.384, 14.543, 14.396], [7.572, 7.127, 6.834], [9.18, 14.62, 14.018], [13.618, 12.472, 2.836], [4.131, 1.843, 10.794], [5.693, 12.693, 10.554], [5.49, 8.129, 12.691], [9.004, 5.978, 10.192], [12.219, 4.029, 8.853], [3.555, 10.154, 3.33], [0.025, 14.195, 13.856], [11.862, 5.359, 5.141], [15.045, 0.941, 4.83], [8.389, 10.917, 8.076], [5.841, 2.816, 3.901], [13.457, 7.732, 11.754], [13.618, 6.295, 14.717], [8.362, 14.567, 8.756], [6.335, 0.633, 12.097], [4.808, 12.08, 1.684], [11.303, 8.872, 7.875], [1.039, 2.555, 9.316], [4.225, 14.94, 5.28], [5.221, 5.4, 12.46], [4.823, 1.588, 8.126], [9.842, 5.305, 1.116], [14.189, 11.22, 8.935], [7.336, 11.561, 4.287], [4.525, 14.4, 13.866], [10.365, 8.918, 15.051], [0.462, 10.798, 12.831], [9.367, 8.027, 3.952], [12.146, 14.719, 2.098], [11.693, 14.586, 8.556], [7.782, 14.687, 6.053], [10.404, 13.865, 5.43], [0.202, 3.872, 3.225], [13.743, 8.032, 8.93], [10.041, 8.454, 11.267], [14.471, 1.84, 11.489], [2.665, 11.991, 5.647], [14.496, 14.039, 8.649], [3.864, 7.307, 7.596], [7.7, 14.941, 2.618], [2.758, 3.73, 6.64], [1.309, 9.774, 1.736], [14.049, 13.526, 5.543], [8.21, 4.674, 12.446], [1.283, 14.616, 2.48], [2.708, 5.332, 10.888]]}}, "run_times": ["melt and quench on a learned NEP in LAMMPS, and an anneal on PET-MAD-S 1.6, 6 runs (100 atoms): 1,026 to 1,107 s each on 4 vCPUs (AMD EPYC).", "r²SCAN+rVV10 relaxation in VASP, 6 runs (100 atoms): 1,043 to 3,271 s each on 16 vCPUs (AMD EPYC, Intel Xeon).", "r²SCAN response to a field in VASP (100 atoms): 10,950 s on 16 vCPUs (AMD EPYC).", "r²SCAN+rVV10 force constants in VASP (100 atoms): 1,281 s on 16 vCPUs (Intel Xeon).", "r²SCAN+rVV10 elastic constants in VASP, 6 runs (100 atoms): 1,040 to 2,381 s each on 16 vCPUs (AMD EPYC, Intel Xeon).", "HSE06 levels in VASP, 4 runs (100 atoms): 263 to 398 s each on 16 vCPUs (AMD EPYC, Intel Xeon).", "r²SCAN optical spectrum in VASP, 4 runs (100 atoms): 562 to 887 s each on 16 vCPUs (AMD EPYC).", "r²SCAN response to a field in VASP, with no result, 3 runs: 68 to 173 s each on 16 vCPUs (AMD EPYC, Intel Xeon)."]}